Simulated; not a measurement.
{"formula": "RhPtBi4", "space_group": "P2_1/c", "property": "Bader charges", "method": {"name": "r²SCAN+rVV10, with Bader's analysis of the density", "program": "our DFT code", "known_error": "In our tests on over 100 crystals, our DFT code's and VASP's mean charges of an element differed by 0.01 e in the median, and by about 0.3 e at most, in perchlorates, where our DFT code's match a calculation with all the electrons."}, "notes": ["Sites are numbered by element in the order of the structure's list, and are given only where an element's atoms differ by 0.05 e or more.", "A Bader charge is not an oxidation state: in a salt it's usually smaller, and in an alloy it also counts how the atoms share the space.", "Our own script averages the atoms' charges, and gives any maximum of the density on a bond between two like atoms of a non-metal or metalloid to those atoms.", "Electrons between the atoms, as in an electride, count as an atom's unless the density has a maximum there.", "The values leave out spin–orbit coupling."], "structure": {"cell": {"a": 6.67, "b": 6.681, "c": 6.69, "beta": 90.17}, "sites": [["Rh", "2a", 0, 0, 0], ["Pt", "2d", 0.5, 0, 0.5], ["Bi", "4e", 0.1242, 0.1334, 0.6342], ["Bi", "4e", 0.3655, 0.6277, 0.6274]], "relaxed_in": "r²SCAN+rVV10", "starting_structure": "a calculated one from the Alexandria database"}, "values": {"mean_charges_e": {"Rh": -0.58, "Pt": -0.84, "Bi": 0.36}, "charges_of_unlike_sites_e": {"Bi1": 0.33, "Bi2": 0.38}, "mean_basin_volumes_Å3": {"Rh": 20.5, "Pt": 24.0, "Bi": 26.1}}, "ground_state": {"method": "r²SCAN+rVV10", "program": "our DFT code", "energy_above_hull_meV_per_atom": 51, "magnetic_order": "none"}, "run_times": {"this_property": ["Our DFT code, r²SCAN+rVV10 single point with Bader charges (12 atoms, 288 k-points): 29 s on 16 vCPUs (Intel Xeon)."]}}